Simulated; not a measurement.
{"formula": "La2PdCuGe2", "space_group": "P-6m2", "property": "relaxed structure and formation energy", "method": {"name": "r²SCAN", "program": "dft", "known_error": "On alloys and other crystals with few anions or none in our tests, it missed measured formation enthalpies by 0.05 eV per atom and volumes by 1.5% on average. Its competing phases and elements may have used any of our builds. Put on one zero, their energies agreed within 0.13 meV per atom in nine of ten, but about one magnetic run in fifty ended in another state."}, "notes": ["A learned potential took the relaxation's first steps, and DFT finished it. No distortion of lower symmetry was looked for, except any that an order of spins or orbitals brings, so the crystal may be unstable against one.", "The hull is built from a list of measured and predicted phases of these elements, in the same method. Most of those were relaxed by a learned potential and then loosely by DFT, which in a few left the potential's cell as it was.", "In our tests the cohesive energies of 22 transition metals missed by 0.4 eV per atom on average, and a compound carries its elements' errors in proportion.", "The states at the Fermi level are averaged over about 0.1 eV.", "A label such as Ge1 counts that element's sites, in the structure's order.", "The formation energy is relative to double hcp La, fcc Pd (ferromagnetic in r²SCAN, unlike the real metal; the moments lower that metal by about 10 meV per Pd atom), fcc Cu and diamond Ge.", "Our list of phases has no other structure of this formula, so none was compared."], "structure": {"cell": {"a": 4.314, "c": 8.449}, "sites": [["La", "2g", 0, 0, 0.2486], ["Pd", "1c", "1/3", "2/3", 0], ["Cu", "1f", "2/3", "1/3", 0.5], ["Ge", "1d", "1/3", "2/3", 0.5], ["Ge", "1e", "2/3", "1/3", 0]], "relaxed_in": "r²SCAN", "before_relaxation": {"source": "a calculated one from the Open Quantum Materials Database", "space_group": "P-6m2", "cell": {"a": 4.35, "c": 8.325}, "sites": [["La", "2g", 0, 0, 0.25], ["Pd", "1c", "1/3", "2/3", 0], ["Cu", "1f", "2/3", "1/3", 0.5], ["Ge", "1d", "1/3", "2/3", 0.5], ["Ge", "1e", "2/3", "1/3", 0]]}}, "values": {"formation_energy_eV_per_atom": -0.87, "energy_above_hull_meV_per_atom": 12, "cohesive_energy_eV_per_atom": 4.81, "band_gap_eV": 0.0, "states_at_fermi_level_per_eV_per_atom": 0.36, "unenhanced_sommerfeld_coefficient_mJ_per_K2_per_mol_of_atoms": 0.86, "density_g_per_cm3": 7.23, "volume_Å3_per_atom": 22.69, "magnetic_order": "none", "dimensions_of_bonding": 3, "is_polar": false, "nearest_neighbours_Å": {"Cu–Ge": 2.49, "Pd–Ge": 2.49, "La–Pd": 3.26}, "neighbours": {"La": "3 Pd at 3.26 Å, 6 Ge (3 at 3.26 and 3 at 3.27 Å) and 3 Cu at 3.27 Å", "Pd": "3 Ge at 2.49 Å and 6 La at 3.26 Å", "Cu": "3 Ge at 2.49 Å and 6 La at 3.27 Å", "Ge1": "3 Cu at 2.49 Å and 6 La at 3.27 Å", "Ge2": "3 Pd at 2.49 Å and 6 La at 3.26 Å"}, "lowest_mixture_of_other_formulas": [{"formula": "LaCuGe", "space_group": "P6_3/mmc", "share_of_atoms": 0.5, "formation_energy_eV_per_atom": -0.743, "structure_is_by_analogy": true}, {"formula": "LaPdGe", "space_group": "Pnma", "share_of_atoms": 0.5, "formation_energy_eV_per_atom": -1.019, "structure_is_by_analogy": true}], "energy_above_that_mixture_meV_per_atom": 12}, "notes_on_the_results": {"notes": ["No lower state came from starting with parallel spins."]}, "run_times": {"relaxation_and_ground_state": ["The learned potential PET-MAD, first guess at the structure, which DFT may not use (6 atoms): 14 s on 4 vCPUs (AMD EPYC).", "r²SCAN single point, 5 runs (6 atoms): from 8 s (320 k-points, light settings) to 18 s (864 k-points) on 4 vCPUs (AMD EPYC), summing to 65 s.", "r²SCAN relaxation (6 atoms, 405 k-points, 5 steps): 18 s on 4 vCPUs (AMD EPYC).", "r²SCAN single point with band energies (6 atoms, 405 k-points, bands at 147 k-points): 32 s on 4 vCPUs (AMD EPYC).", "Together these used 8.6 vCPU-minutes."]}}